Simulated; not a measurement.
{"formula": "RbSb2(PO4)(SO4)2", "space_group": "P-1", "property": "Seebeck coefficient against doping and temperature", "of": {"carriers": "electrons"}, "method": {"name": "Boltzmann equation at a constant relaxation time, on r²SCAN's bands with spin–orbit coupling", "program": "The DFT code and BoltzTraP2 26.3.1", "known_error": "In our only tests with gaps over 1 eV in r²SCAN, on three oxides and TiCoSb, whose gaps reach 2.2 eV, it fell short of all 14 measured coefficients, typically by a third. Our checks add no k-points between the lines that a note describes, so a value can occasionally be off by several times what they show, above all where many bands cross near an edge, as in a supercell."}, "notes": ["Each mass is that of one parabolic band with as many electrons and the same conductivity or Seebeck coefficient.", "While one sign of carrier conducts, the coefficient depends on how the relaxation time changes with energy, and not on its length. The second set of values has scattering in proportion to the density of states, which in doped crystals missed measurements by more, nearly always falling short, and sometimes had the wrong sign.", "The highest power factor is sought among the dopings of 10¹⁷ to 10²¹ per cm³ that give the coefficient the carriers' own sign, and leave the Fermi level within 0.5 eV of the gap.", "Doping only moves the Fermi level in the static crystal's bands, which is crude at 10²¹ per cm³. Phonon drag and polarons are left out, and whether the crystal can be so doped or so heated isn't calculated.", "The remaining notes are on the crystal's structure and ground state.", "The gap in r²SCAN is typically 20 to 30% too narrow, by our tests."], "caution": "Some of these results are doubtful; see the notes after them.", "structure": {"cell": {"a": 5.193, "b": 7.995, "c": 12.93, "alpha": 82.2, "beta": 87.72, "gamma": 86.86}, "sites": [["Rb", "2i", 0.2247, 0.3336, 0.1461], ["Sb", "2i", 0.2798, 0.2352, 0.4627], ["Sb", "2i", 0.3072, 0.1939, 0.8244], ["P", "2i", 0.2338, 0.5332, 0.6397], ["S", "2i", 0.2086, 0.8882, 0.3444], ["S", "2i", 0.2409, 0.7887, 0.0292], ["O", "2i", 0.0035, 0.6983, 0.0701], ["O", "2i", 0.0126, 0.3503, 0.3633], ["O", "2i", 0.0652, 0.1066, 0.6824], ["O", "2i", 0.2123, 0.4244, 0.7474], ["O", "2i", 0.2298, 0.83, 0.4573], ["O", "2i", 0.2439, 0.954, 0.0646], ["O", "2i", 0.2493, 0.435, 0.5469], ["O", "2i", 0.266, 0.788, 0.9172], ["O", "2i", 0.3191, 0.0556, 0.317], ["O", "2i", 0.3577, 0.7637, 0.2849], ["O", "2i", 0.4685, 0.6783, 0.0795], ["O", "2i", 0.4745, 0.637, 0.6409]], "relaxed_in": "r²SCAN", "starting_structure": "a calculated one from the Materials Project"}, "values": {"net_doping_per_cm3": [1e+18, 1e+19, 1e+20, 1e+21], "seebeck_coefficient_microvolt_per_K": {"300 K": [-603, -405, -210, -57], "600 K": [-676, -478, -282, -104], "900 K": [-716, -518, -320, -129]}, "seebeck_coefficient_with_scattering_by_density_of_states_microvolt_per_K": {"300 K": [-575, -377, -186, -28], "600 K": [-646, -447, -250, -64], "900 K": [-683, -484, -287, -93]}, "seebeck_coefficient_by_axis_microvolt_per_K": {"best conducting": {"300 K": [-610, -412, -216, -61], "600 K": [-682, -484, -287, -107], "900 K": [-720, -522, -324, -130]}, "second": {"300 K": [-572, -374, -177, -34], "600 K": [-646, -448, -252, -85], "900 K": [-695, -497, -300, -119]}, "third": {"300 K": [-616, -418, -216, -42], "600 K": [-669, -471, -272, -99], "900 K": [-709, -511, -313, -127]}}, "conductivity_over_relaxation_time_1e18_per_ohm_m_s": {"300 K": [0.016, 0.16, 1.5, 11], "600 K": [0.013, 0.13, 1.2, 10], "900 K": [0.011, 0.11, 1.0, 8.7]}, "conductivity_over_relaxation_time_by_axis_1e18_per_ohm_m_s": {"best conducting": {"300 K": [0.037, 0.37, 3.6, 28], "600 K": [0.031, 0.31, 3.0, 26], "900 K": [0.026, 0.26, 2.6, 22]}, "second": {"300 K": [0.0086, 0.085, 0.76, 3.2], "600 K": [0.0054, 0.053, 0.5, 3.1], "900 K": [0.0039, 0.039, 0.38, 2.7]}, "third": {"300 K": [0.0023, 0.022, 0.22, 1.2], "600 K": [0.0018, 0.018, 0.18, 1.3], "900 K": [0.0015, 0.015, 0.14, 1.1]}}, "fermi_level_above_the_conduction_band_bottom_eV": {"300 K": [-0.12, -0.07, 0.0, 0.13], "600 K": [-0.3, -0.18, -0.06, 0.11], "900 K": [-0.5, -0.32, -0.13, 0.08]}, "conductivity_mass_in_electron_masses": {"300 K": [1.8, 1.8, 1.9, 2.6], "600 K": [2.2, 2.2, 2.3, 2.8], "900 K": [2.7, 2.7, 2.7, 3.2]}, "seebeck_mass_in_electron_masses": {"300 K": [2.3, 2.3, 2.3, 1.9], "600 K": [2.1, 2.1, 2.0, 1.9], "900 K": [1.9, 1.9, 1.9, 1.6]}, "highest_power_factor_over_relaxation_time_1e10_W_per_m_K2_s": {"300 K": 7.0, "600 K": 13, "900 K": 16}, "doping_at_that_power_factor_per_cm3": {"300 K": 2e+20, "600 K": 4e+20, "900 K": 5e+20}, "seebeck_coefficient_at_that_power_factor_microvolt_per_K": {"300 K": -172, "600 K": -169, "900 K": -182}, "gap_of_these_bands_eV": 4.65}, "ground_state": {"method": "r²SCAN", "program": "dft", "energy_above_hull_meV_per_atom": 0, "magnetic_order": "none"}, "notes_on_the_results": {"notes": ["The bands have a gap of 4.65 eV, against a gap of 4.72 eV without spin–orbit coupling.", "The sums count the calculated bands' states within 1.2 eV of the band edges, with BoltzTraP2's limit on the Fermi function's argument (fd._FD_XMAX) set to 60. For the second set, our script finds the mean squared velocity at each energy in bins of 0.005 meV, on up to eight randomly shifted k-meshes.", "BoltzTraP2 interpolated the bands from 604 k-points that symmetry leaves distinct, and misses further points near the edges by about 1 meV. The crystal's lattice planes lie up to 12.8 Å apart, so each k-point near a band edge was put on a line of 12 across the zone, at right angles to those planes. As a check, the sums were repeated with lines of half as many, and with a Fourier series that is smoother from one line to the next, each time with other random shifts. That changes the given tables of Seebeck coefficients and conductivities by 1% or less, with a coefficient's size taken as at least 86 μV/K and at most 500.", "The values without an axis are for grains of all orientations side by side. In so low a symmetry the axes are the conductivity's principal ones, which are found anew at each doping and temperature. It can conduct under 5% as well along the third as it does at best, so the coefficient there is of little use."]}, "run_times": {"this_property": ["r²SCAN+SOC single point with band energies, 4 runs (36 atoms, 24 k-points): from 69 s (bands at 43 k-points) to 2.9 min (bands at 107 k-points) on 16 vCPUs (Intel Xeon), summing to 8.2 min.", "r²SCAN+SOC single point with band energies, 3 runs (36 atoms, 24 k-points): from 4.4 min to 5.8 min (both of those: bands at 124 k-points) on 16 vCPUs (Intel Xeon), summing to 16 min.", "BoltzTraP2, band interpolation and Boltzmann transport, 3 runs (36 atoms, 22 bands): from 26 s to 38 s (both of those: 604 irreducible k-points) on 4 vCPUs (Intel Xeon), summing to 93 s.", "Together these used 6.5 vCPU-hours."]}}